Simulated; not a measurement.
{"what": "The passage of one H₂ molecule from the gas through monolayer h-BN with a six-atom hole (one ring) whose 6 rim atoms each carry one H.", "series": ["Gases through monolayer h-BN with a six-atom hole (one ring) whose 6 rim atoms each carry one H (the gas changes)", "H₂ through openings in monolayer h-BN (the opening changes)", "H₂ through sheets with a six-atom hole (one ring) whose 6 rim atoms each carry one H (the sheet changes)"], "method": "Plane-wave PAW DFT in VASP 6.6.1, with Gaussian smearing of 0.01 eV, and a correction of the energy for the cell's dipole. Structures, and every value that names no other method, are from r²SCAN+rVV10 on Γ alone, at its own lattice constant. Structures, paths and vibrations are on quicker settings (450 eV, coarser grids and softer datasets), and the values under energies are single points at 500 eV. At each minimum and top the next lower total moment was tried too. So was the next higher, if the free guest and the empty sheet have that much, if moments were opposed, or if the gap for turning a spin was under 1.2 eV. Where a low-lying state had two or more unpaired electrons on separate atoms, one start with those opposed was tried as well. The values of HSE06+D3(BJ), rev-vdW-DF2, RPBE+D3(0) are single points at those structures, from r²SCAN+rVV10's lowest spin state and any of another total within 0.4 eV, and not their own minima or saddles. D3 is added by the library dftd3, with no three-body term. The periodic cell is neutral, with one guest, and the sheet free-standing, with no substrate or field. Spin is collinear, with no spin–orbit coupling. Energies are static, with no zero-point or thermal terms, except where they say so.", "search": "The learned potential PET-MAD-S 1.6 proposed the structures. It relaxed the gas from 36 random places and turns within the sheet, each at a fixed height and within 3.1 Å of the defect's middle, and from ten above it. From 2 of the lowest of those in which the gas and the sheet stayed whole, it pulled the gas out to both sides, which gave 2 whole ways through. r²SCAN+rVV10 followed the lowest from end to end, by our own optimiser: each image was relaxed across the path, with a spring to its proposed place, and the saddles of any highest humps were then converged with no spring. A saddle's order was tested only in the gas's own vibrations. Minima were relaxed in r²SCAN+rVV10 with every atom free and the cell fixed. No way was tried on which the gas comes out in pieces or changes atoms with the sheet, and reactions weren't searched for, so a lower route or minimum may exist.", "lab_check": "This kind missed four of its five marks against measurements, in r²SCAN+rVV10, one of them only for want of two rates. The barriers out of bilayer silica's cage for Ar, Kr and Xe are 1% under, 11% over and 22% over those that we infer from release temperatures on Ru (Zhong et al., Adv. Funct. Mater. 29, 1806583), so their rise from Ar to Xe is 57% too steep. Ten wells on graphene are 19% deeper in all than values scaled from graphite's, and neon's twice as deep. Three wells' heights are within 4%. Of twelve measured limits on rates through perfect sheets, ten are met, and for two we have no rate. We found no measured barrier for a known vacancy, boundary or hole, so those are unchecked.", "known_errors": "The search can miss a lower path or minimum. Eight random cases were searched again, harder and from another seed: seven gave the same within 2 meV, and one a top 16% higher. In cells 1.8 times as large, three cases on graphene and h-BN had tops and wells within 7%. The other functionals are at the main one's lattice constant, so part of their spread is strain. In graphene and h-BN, RPBE gains about 0.8 eV for each Å by which the sheet's bonds lengthen in all, which can be most of a low barrier, and rev-vdW-DF2 a third of that. On the chalcogenides that turns the relaxations' noise into up to 0.01 eV, or all of helium's well. ", "definitions": "Energies count from the free, relaxed gas and the empty sheet, unless they say otherwise. The path runs from above the sheet to below it. A height is that of the gas's centre of mass over the sheet's middle plane, as that lies about the opening. A well is a minimum in which the gas is whole, and none of its atoms lies within 1.2 times their covalent radii's sum of one of the sheet's. A minimum that fails that test counts as bonded, but for a noble gas's. The energy that is simply called the well's is that of the lowest before the path's first hump, or where the faces are alike, of any deeper one after its last, whose mirror image would come first. One within the opening is any between the first and last humps, and can lie outside the sheet. The contacts are the shortest, and the tightest for the atoms' covalent radii, and needn't be whole shells. An element's widening is the mean move, away from the gas and within the sheet's plane, of its atom that is nearest to the gas and any up to 0.3 Å further. A tilt is the angle of the molecule's axis from the upward normal.", "empty_sheet": {"cell": "B33N33H6", "lattice_constant_A": 2.498, "faces_are_alike": true, "widest_straight_channel_radius_to_the_nuclei_A": 1.72, "buckling_A": 0.01, "cell_moment_muB": 0, "gap_between_the_cells_levels_at_Γ_eV": {"r²SCAN+rVV10": 4.93, "HSE06+D3(BJ)": 5.62}, "about": "It was relaxed from the lowest form that an earlier search, in our DFT code, had found from starts near the plain cut. One whose atoms have hopped to other sites could be lower.", "largest_move_as_the_opening_relaxed_A": 0.17}, "free_gas": {"bonds_A": ["H–H 0.742"], "moment_muB": 0}, "energies": {"top_over_the_free_gas_eV": {"r²SCAN+rVV10": 0.64, "HSE06+D3(BJ)": 0.66, "rev-vdW-DF2": 0.62, "RPBE+D3(0)": 0.47}, "well_over_the_free_gas_eV": {"r²SCAN+rVV10": -0.045, "HSE06+D3(BJ)": -0.046, "rev-vdW-DF2": -0.054, "RPBE+D3(0)": -0.074}, "top_over_the_well_eV": {"r²SCAN+rVV10": 0.68, "HSE06+D3(BJ)": 0.71, "rev-vdW-DF2": 0.67, "RPBE+D3(0)": 0.54}}, "agreement": {"top_over_the_free_gas": "The 4 functionals span 0.19 eV (30% of r²SCAN+rVV10's value), and agree on the sign.", "well_over_the_free_gas": "The 4 functionals span 0.029 eV (64% of r²SCAN+rVV10's value), and agree on the sign.", "note": "At the top the sheet's bonds are 0.21 Å longer in all than when it is empty. By a fit across our cases, that alone lowers RPBE+D3(0)'s value by about 0.2 eV, as the sheet isn't at its own lattice constant, so the spread here isn't that of the fully relaxed methods."}, "the_gas's_vibrations_per_cm": {"about": "Harmonic, with the sheet held still, and negative where imaginary. Those under about 100 are within the noise.", "free": [4417], "at_the_top": [210, 398, 586, 644, 4472], "along_the_path": -303}, "what_zero_point_energy_would_add_to_the_top_eV": 0.117, "rates": {"about": "Passages a second through one opening, from the gas at 1 bar, by harmonic transition-state theory with no tunnelling: the prefactor times exp(−top/kT). The prefactor has the ideal gas's free energy, and its vibrations and zero-point energy, free and at the top, with the sheet held still and soft or imaginary modes taken as at least 50 cm⁻¹. It counts one saddle, however many alike there are, and assumes that the opening is empty, so it's rough, by a factor of ten or more. A method whose rate would exceed that at which the gas arrives at the channel is left out.", "at_25_C": {"the_gas's_entropy_J_per_mol_K": 130, "log10_of_arrivals_per_s": 9.0, "log10_of_the_prefactor_per_s": 5.8, "log10_of_the_rate_per_s": {"r²SCAN+rVV10": -5.0, "HSE06+D3(BJ)": -5.3, "rev-vdW-DF2": -4.6, "RPBE+D3(0)": -2.1}, "spread_in_decades": 3.2}, "at_400_C": {"the_gas's_entropy_J_per_mol_K": 154, "log10_of_arrivals_per_s": 8.8, "log10_of_the_prefactor_per_s": 6.7, "log10_of_the_rate_per_s": {"r²SCAN+rVV10": 1.9, "HSE06+D3(BJ)": 1.8, "rev-vdW-DF2": 2.1, "RPBE+D3(0)": 3.2}, "spread_in_decades": 1.4}}, "well_before_the_top": {"height_A": 2.4, "from_the_axis_A": 0.72, "tilt_degrees": 72, "own_bonds_A": ["H–H 0.744"], "closest_contacts_A": ["H to H 2.62", "H to N 3.12", "H to B 3.34", "H to H 2.83", "H to H 2.92"], "bader_charge_e": 0.0, "largest_move_of_a_sheet_atom_A": 0.31, "cell_moment_muB": 0, "gap_between_the_cells_levels_at_Γ_eV": {"r²SCAN+rVV10": 5.0, "HSE06+D3(BJ)": 5.69}}, "top_of_the_path": {"height_A": -0.11, "from_the_axis_A": 0.17, "tilt_degrees": 4, "own_bonds_A": ["H–H 0.738"], "closest_contacts_A": ["H to H 1.85", "H to H 1.87", "H to H 1.95", "H to H 1.96", "H to H 1.97", "H to H 1.98"], "bader_charge_e": 0.01, "widening_A": {"H": 0.07}, "largest_move_of_a_sheet_atom_A": 1.16, "cell_moment_muB": 0, "gap_between_the_cells_levels_at_Γ_eV": {"r²SCAN+rVV10": 4.78, "HSE06+D3(BJ)": 5.47}, "energy_of_deforming_the_sheet_alone_eV": 0.25}, "path": {"about": "In r²SCAN+rVV10 on the quicker settings, with the smearing's entropy. Here energies count from the first image, in which the gas is already near the sheet, at about -0.02 eV from the free gas. The images include the saddles that were climbed. The others are only roughly relaxed, on springs, and can lie a few per cent over those. Of two humps that mirror each other only one was climbed.", "images_height_A": [3.23, 2.69, 2.16, 1.61, 1.13, 0.68, 0.21, -0.11, -0.67, -1.17, -1.64, -2.16, -2.69, -3.23], "images_eV": [0.0, -0.01, -0.01, 0.04, 0.19, 0.41, 0.59, 0.64, 0.43, 0.17, 0.04, -0.01, -0.01, 0.0], "images_tilt_degrees": [50, 53, 55, 58, 23, 5, 8, 4, 22, 40, 63, 66, 65, 64], "saddles": [{"height_A": -0.11, "eV": 0.64}]}, "structures": {"about": "Cartesian positions in Å, from r²SCAN+rVV10, of the guest and then of 24 of the sheet's atoms about its way.", "cell": [[14.99, 0.0, 0.0], [-7.495, 12.982, 0.0], [0.0, 0.0, 14.0]], "empty": ["B -1.25 3.61 0.00", "N 0.00 2.95 0.00", "B 2.50 -2.89 0.00", "N 2.55 -1.47 0.00", "B 2.53 1.46 0.01", "N 3.75 0.73 0.00", "B 1.25 3.61 0.00", "N 2.51 2.88 0.00", "B 3.75 -0.72 0.00", "N -3.75 0.73 0.00", "B -2.50 -2.89 0.00", "N -1.24 -3.61 0.00", "B -3.75 -0.72 0.00", "N -2.55 -1.47 -0.01", "B -2.53 1.46 0.00", "N -2.51 2.88 0.00", "B 0.00 -2.92 0.00", "N 1.24 -3.61 0.00", "H 0.00 -1.72 0.00", "H -1.68 -0.97 -0.01", "H -1.49 0.86 0.00", "H 0.00 1.94 0.00", "H 1.49 0.86 0.01", "H 1.68 -0.97 0.01"], "well_before_the_top": ["H 0.46 0.29 2.50", "H 0.98 -0.19 2.26", "B -1.25 3.61 0.01", "N 0.00 2.94 -0.04", "B 2.50 -2.89 -0.05", "N 2.55 -1.47 -0.11", "B 2.53 1.46 -0.19", "N 3.75 0.73 -0.13", "B 1.25 3.61 -0.07", "N 2.51 2.88 -0.11", "B 3.76 -0.72 -0.10", "N -3.75 0.73 0.09", "B -2.50 -2.89 0.08", "N -1.25 -3.61 0.05", "B -3.76 -0.73 0.10", "N -2.55 -1.47 0.12", "B -2.53 1.46 0.08", "N -2.50 2.88 0.05", "B 0.00 -2.92 0.00", "N 1.24 -3.61 -0.02", "H 0.00 -1.72 -0.02", "H -1.68 -0.97 0.14", "H -1.49 0.86 0.10", "H 0.00 1.94 -0.05", "H 1.50 0.87 -0.31", "H 1.68 -0.97 -0.14"], "top_of_the_path": ["H -0.16 0.11 -0.52", "H -0.14 0.07 0.21", "B -1.25 3.61 0.30", "N 0.00 2.94 0.20", "B 2.51 -2.90 -0.39", "N 2.56 -1.48 -0.51", "B 2.56 1.50 -0.46", "N 3.77 0.74 -0.36", "B 1.25 3.61 0.02", "N 2.51 2.89 -0.15", "B 3.76 -0.72 -0.39", "N -3.76 0.73 0.43", "B -2.50 -2.89 0.02", "N -1.25 -3.62 -0.15", "B -3.75 -0.72 0.29", "N -2.54 -1.47 0.19", "B -2.57 1.49 0.69", "N -2.51 2.90 0.43", "B -0.02 -2.96 -0.46", "N 1.25 -3.63 -0.36", "H -0.05 -1.84 -0.83", "H -1.67 -0.97 0.21", "H -1.62 0.94 1.15", "H 0.01 1.93 0.22", "H 1.57 0.96 -0.84", "H 1.70 -0.98 -0.62"]}, "run_times": ["r²SCAN+rVV10 relaxations of the perfect sheet's unit in VASP, at eight lattice constants (2 atoms): 412 s on 8 vCPUs (AMD EPYC).", "r²SCAN+rVV10 relaxation in VASP, with any trials of other spin states, 7 runs (72 to 74 atoms): 176 to 1,018 s each on 16 vCPUs (AMD EPYC, Intel Xeon).", "r²SCAN+rVV10 relaxation in VASP, with any trials of other spin states (2 atoms): 126 s on 8 vCPUs (AMD EPYC).", "a search for resting places and paths, by the learned potential PET-MAD-S 1.6 (74 atoms): 459 s on 8 vCPUs (Intel Xeon).", "r²SCAN+rVV10 relaxation of one image across its path, in VASP, 14 runs (74 atoms): 187 to 393 s each on 16 vCPUs (AMD EPYC, Intel Xeon).", "r²SCAN+rVV10 search for a saddle in VASP, with the guest's vibrations and any trials of other spin states there (74 atoms): 1,576 s on 16 vCPUs (Intel Xeon).", "single points in VASP, with any trials of other spin states, by r²SCAN+rVV10, rev-vdW-DF2, RPBE+D3(0), 3 runs (72 to 74 atoms): 350 to 718 s each on 16 vCPUs (AMD EPYC).", "single points in VASP, with any trials of other spin states, by r²SCAN+rVV10, HSE06+D3(BJ), 3 runs (72 to 74 atoms): 259 to 362 s each on 32 vCPUs (AMD EPYC).", "single points in VASP, with any trials of other spin states, by r²SCAN+rVV10 (72 atoms): 182 s on 16 vCPUs (AMD EPYC).", "the guest's vibrations by finite differences, in r²SCAN+rVV10, in VASP (2 atoms): 444 s on 8 vCPUs (Intel Xeon).", "single points in VASP, with any trials of other spin states, by r²SCAN+rVV10, rev-vdW-DF2, RPBE+D3(0) (2 atoms): 171 s on 8 vCPUs (AMD EPYC).", "single points in VASP, with any trials of other spin states, by r²SCAN+rVV10, HSE06+D3(BJ) (2 atoms): 130 s on 8 vCPUs (AMD EPYC).", "single points in VASP, with any trials of other spin states, by r²SCAN+rVV10 (2 atoms): 59 s on 8 vCPUs (Intel Xeon)."]}